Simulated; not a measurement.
{"formula": "Ca2Cu3Ga4Al", "space_group": "P-4m2", "property": "Bader charges", "method": {"name": "r²SCAN, with Bader's analysis of the density", "program": "our DFT code", "known_error": "In our tests on over 100 crystals, our DFT code's and VASP's mean charges of an element differed by 0.01 e in the median, and by about 0.3 e at most, in perchlorates, where our DFT code's match a calculation with all the electrons."}, "notes": ["Sites are numbered by element in the order of the structure's list, and are given only where an element's atoms differ by 0.05 e or more.", "A Bader charge is not an oxidation state: in a salt it's usually smaller, and in an alloy it also counts how the atoms share the space.", "Our own script averages the atoms' charges, and gives any maximum of the density on a bond between two like atoms of a non-metal or metalloid to those atoms.", "Electrons between the atoms, as in an electride, count as an atom's unless the density has a maximum there."], "values": {"mean_charges_e": {"Ca": 1.39, "Cu": -0.58, "Ga": -0.57, "Al": 1.23}, "charges_of_unlike_sites_e": {"Cu1": -0.45, "Cu2": -0.64, "Ga1": -0.09, "Ga2": -0.09, "Ga3": -1.05}, "mean_basin_volumes_Å3": {"Ca": 13.9, "Cu": 18.1, "Ga": 21.2, "Al": 11.7}}, "structure": {"cell": {"a": 4.105, "c": 10.58}, "sites": [["Ca", "2g", 0, 0.5, 0.2553], ["Cu", "1a", 0, 0, 0], ["Cu", "2g", 0, 0.5, 0.6298], ["Ga", "1c", 0.5, 0.5, 0.5], ["Ga", "1d", 0, 0, 0.5], ["Ga", "2g", 0, 0.5, 0.8577], ["Al", "1b", 0.5, 0.5, 0]], "relaxed_in": "r²SCAN", "starting_structure": "a calculated one from the Alexandria database"}, "ground_state": {"method": "r²SCAN", "program": "our DFT code", "energy_above_hull_meV_per_atom": 62, "magnetic_order": "none"}, "run_times": {"this_property": ["Our DFT code, r²SCAN single point with Bader charges (10 atoms, 486 k-points): 35 s on 4 vCPUs (AMD EPYC)."]}}